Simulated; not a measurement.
{"formula": "Cs8Ni3O8", "space_group": "C2/m", "property": "altermagnetism and spin splitting", "method": {"name": "r²SCAN+U+rVV10 (U = 2.4 eV on Ni)", "program": "dft", "known_error": "Its classing of a given order agreed with a second analysis for all 137 antiferromagnets in our tests, so it is as sure as the calculated order and structure."}, "notes": ["These values belong to the calculated collinear order, which may well not be the real one, and another order would have others.", "The remaining notes are on the crystal's structure and ground state.", "In our tests on oxides, the gap in r²SCAN with a U missed measured ones by 0.5 eV on average, and was about as often too wide as too narrow.", "r²SCAN+U+rVV10 can choose the wrong magnetic order, or give one to a crystal that really has none."], "values": {"is_altermagnet": false, "largest_spin_moment_within_a_sphere_μB": 1.7}, "structure": {"cell": {"a": 20.298, "b": 5.989, "c": 8.324, "beta": 105.34}, "sites": [["Cs", "4i", 0.1048, 0, 0.4714], ["Cs", "4i", 0.1687, 0, 0.9662], ["Cs", "4i", 0.3057, 0, 0.7042], ["Cs", "4i", 0.4786, 0, 0.2518], ["Ni", "2a", 0, 0, 0], ["Ni", "4i", 0.3117, 0, 0.2925], ["O", "4i", 0.015, 0, 0.8101], ["O", "4i", 0.2327, 0, 0.3395], ["O", "4i", 0.3259, 0, 0.0955], ["O", "4i", 0.3873, 0, 0.4675]], "relaxed_in": "r²SCAN+U+rVV10 (U = 2.4 eV on Ni)", "starting_structure": "a calculated one from the Alexandria database"}, "ground_state": {"method": "r²SCAN+U+rVV10", "program": "dft", "energy_above_hull_meV_per_atom": 19, "magnetic_order": "antiferromagnetic"}, "notes_on_the_results": {"notes": ["In the calculated order, spins are opposed in half of the Ni2–Ni2 pairs at 5.64 Å and in half at 5.70 Å. An element's sites are numbered as they come in the structure. The real crystal's pattern can be another.", "It isn't an altermagnet, since a translation takes one spin's atoms to the other's, which makes the two spins' bands the same at every k-point. None of the orders that were searched is one."]}}